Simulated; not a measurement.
{"formula": "Ba4ZnO", "space_group": "Cmcm", "property": "Bader charges", "method": {"name": "r²SCAN, with Bader's analysis of the density", "program": "our DFT code", "known_error": "In our tests on over 100 crystals, our DFT code's and VASP's mean charges of an element differed by 0.01 e in the median, and by about 0.3 e at most, in perchlorates, where our DFT code's match a calculation with all the electrons."}, "notes": ["Sites are numbered by element in the order of the structure's list, and are given only where an element's atoms differ by 0.05 e or more.", "A range is over the atoms of one site, which the magnetic order or its distortion makes unlike.", "A Bader charge is not an oxidation state: in a salt it's usually smaller, and in an alloy it also counts how the atoms share the space.", "Our own script averages the atoms' charges, and gives any maximum of the density on a bond between two like atoms of a non-metal or metalloid to those atoms.", "Electrons between the atoms, as in an electride, count as an atom's unless the density has a maximum there."], "caution": "The crystal's structure or ground state is in some doubt; see the notes after the results.", "values": {"mean_charges_e": {"Ba": 0.83, "Zn": -1.83, "O": -1.49}, "charges_of_unlike_sites_e": {"Ba1": {"from": 0.71, "to": 0.81}, "Ba2": 0.9}, "mean_basin_volumes_Å3": {"Ba": 47.0, "Zn": 61.7, "O": 19.4}}, "structure": {"cell": {"a": 10.494, "b": 9.307, "c": 11.026}, "sites": [["Ba", "8f", 0, 0.2184, 0.0548], ["Ba", "8g", 0.1887, 0.5238, 0.25], ["Zn", "4c", 0, 0.8795, 0.25], ["O", "4c", 0, 0.359, 0.25]], "relaxed_in": "r²SCAN", "starting_structure": "a calculated one from the Alexandria database"}, "ground_state": {"method": "r²SCAN", "program": "our DFT code", "energy_above_hull_meV_per_atom": 48, "magnetic_order": "antiferromagnetic"}, "notes_on_the_results": {"notes": ["The remaining notes are on the crystal's structure and ground state.", "Only some starts reach its moments, and DFT often gives such a metal moments that the real one lacks, so this one's may not be real.", "In its magnetic order, a distortion strains the crystal by up to 0.8% and shifts atoms by up to 0.09 Å, which is averaged out in the structure that is given."]}, "run_times": {"this_property": ["Our DFT code, r²SCAN single point with Bader charges, 2 runs (24 atoms, 128 k-points, spin-polarised): 12 to 15 min each on 32 vCPUs."]}}